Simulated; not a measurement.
{"formula": "La3CuGeSe7", "space_group": "P6_3", "property": "relaxed structure and ground state", "method": {"name": "PBE+D3", "program": "dft", "in_general": "The crystal is relaxed with density functional theory in a plane-wave PAW code, using PBE+D3, with spin. That is PBE, a GGA functional, with the D3(BJ) correction for dispersion forces. DFT starts from a learned potential's guess (PET-MAD or PET-OMat) where that lies near the starting structure, and from the starting structure too where the guess goes far. A few collinear magnetic orders are tried wherever a moment survives, and the relaxation keeps the starting symmetry unless such an order lowers it. All this is at 0 K, for perfectly ordered crystals, without zero-point energy, spin–orbit coupling or a Hubbard U."}, "structure": {"cell": {"a": 10.643, "c": 6.11}, "sites": [["La", "6c", 0.1326, 0.3564, 0], ["Cu", "2a", 0, 0, 0.0272], ["Ge", "2b", "1/3", "2/3", 0.4164], ["Se", "2b", "1/3", "2/3", 0.7994], ["Se", "6c", 0.095, 0.2553, 0.5151], ["Se", "6c", 0.0965, 0.5768, 0.264]], "relaxed_in": "PBE+D3", "starting_structure": "a measured one from the Crystallography Open Database", "before_relaxation": {"space_group": "P6_3", "cell": {"a": 10.725, "c": 6.133}, "sites": [["La", "6c", 0.1296, 0.3563, 0], ["Cu", "2a", 0, 0, 0.0308], ["Ge", "2b", "1/3", "2/3", 0.4151], ["Se", "2b", "1/3", "2/3", 0.794], ["Se", "6c", 0.0925, 0.2543, 0.5158], ["Se", "6c", 0.1014, 0.5807, 0.2646]]}}, "values": {"volume_Å3_per_atom": 24.97, "density_g_per_cm3": 6.13, "formation_energy_eV_per_atom": -1.435, "band_gap_eV": 1.14, "least_direct_gap_eV": 1.19, "magnetic_order": "none"}, "measured": ["Measured at an unlisted temperature: a = 10.725 Å and c = 6.133 Å (Journal of Alloys and Compounds 335, 5, 2002; COD 1531982). The relaxed volume is 1.9% smaller. In the measured cell, the relaxed fractional coordinates put every atom within 0.05 Å of its measured place."], "notes_on_the_results": {"notes": ["Relaxed La₃CuGeSe₇: space group P6_3, 24 atoms in the primitive cell, 24.97 Å³ per atom, 6.13 g/cm³", "Neighbours: La has 8 Se at 2.96 to 3.29 Å and 1 Cu at 3.32 Å. Cu has 3 Se at 2.38 Å, 2 Cu at 3.06 Å and 3 La at 3.32 Å [CuSe₃ trigonal plane]. Ge has 4 Se (1 at 2.34 and 3 at 2.39 Å) [GeSe₄ tetrahedron, angles 106 to 113°]. Se1 has 1 Ge at 2.34 Å and 3 La at 3.15 Å. Se2 has 1 Cu at 2.38 Å and 4 La at 2.96 to 3.29 Å. Se3 has 1 Ge at 2.39 Å and 3 La (1 at 3.02, 1 at 3.13 and 1 at 3.20 Å). The shortest La–Ge distance is 3.86 Å.", "Formation energy: −1.435 eV per atom, from double hcp La (space group P6_3/mmc), fcc Cu (space group Fm-3m), Ge (space group Fd-3m) and trigonal Se (space group P3_121).", "Magnetism: no moments survive from a start with parallel spins.", "Band gap (PBE+D3): 1.14 eV, indirect, from a point near k = (0, 0, 0.1) to a point near k = (0, 0, 0.35). At their nearest, the two edges' k-points lie 0.26 Å⁻¹ apart. The least direct gap is 1.19 eV, at a point near k = (0, 0, 0.33). Here k is in the reciprocal axes of the conventional cell."]}, "run_times": {"this_calculation": ["The learned potential PET-MAD, first guess at the structure, which DFT may not use (24 atoms): 16 s on 4 vCPUs (Intel Xeon).", "PBE+D3 single point, 2 runs (24 atoms): 90 s (96 k-points) and 1.9 min (36 k-points, spin-polarised) on 4 vCPUs (Intel Xeon).", "PBE+D3 relaxation (24 atoms, 36 k-points, 6 steps): 47 s on 16 vCPUs (Intel Xeon).", "PBE+D3 single point with band energies (24 atoms, 36 k-points, bands at 38 k-points): 28 s on 16 vCPUs (AMD EPYC).", "PBE+D3 single point with band energies (24 atoms, 36 k-points, bands at 18 k-points): 99 s on 4 vCPUs (Intel Xeon).", "s-dftd3, D3 dispersion energies at several volumes (24 atoms): 1 s on 4 vCPUs (AMD EPYC).", "Together these used 41 vCPU-minutes."]}}